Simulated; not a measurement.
{"formula": "Ba2Pd4AuSn3", "space_group": "P-4m2", "property": "orbital make-up of the electronic states", "method": {"name": "r²SCAN, with Löwdin's projections of the states", "program": "our DFT code", "known_error": "In our tests on 61 crystals, our DFT code and VASP agreed within 0.05 eV on a centre and 1 point on a share nine times in ten, but another choice of orbitals often changes a share by 10 to 60% of itself, and typically moves a centre by 0.1 eV, or by 0.3 for an early metal's d and 0.7 for a metal's p."}, "notes": ["Our DFT code projects the states on free atoms' orbitals, made orthogonal by Löwdin's method, and our own script averages over energy, so counts and shares are approximate.", "A shell's centre is the mean energy of the middle 80% of its filled states, over all its element's atoms, and its marks are the means around their 10% and 90% points. Its count includes its share of the bonds, so a formally empty shell has one too.", "Energies are from the Fermi level, and states are counted down to −12 eV, or −17 for Ba 5p, Sn 5s and Sn 5p. A shell may have gaps between its marks, so its centre is a mean and needn't be a level. Weight in a distant band can pull a mark far out, and the centre too.", "Densities of states are of both spins, and are converged to about 5%, except beside narrow peaks and in dips. Those at the Fermi level are averaged over about 0.1 eV, so beside a steep edge they take in its tail.", "The rest of the states lies in shells that aren't named, such as most elements' outer s, or in no orbital, as between the atoms. Most metals' empty p shells aren't projected on, so their neighbours' counts and shares take in part of that weight.", "The empty d shell of Ba is projected on for the shares, and not for the counts.", "The d shell of Ba is wide enough to take in part of the neighbours' states, so its weight at the Fermi level can be too high.", "These states are calculated without spin–orbit coupling, which would split Au 5d, Ba 5p and Sn 5p."], "structure": {"cell": {"a": 4.769, "c": 10.609}, "sites": [["Ba", "2g", 0, 0.5, 0.2545], ["Pd", "1a", 0, 0, 0], ["Pd", "1b", 0.5, 0.5, 0], ["Pd", "2g", 0, 0.5, 0.6317], ["Au", "1c", 0.5, 0.5, 0.5], ["Sn", "1d", 0, 0, 0.5], ["Sn", "2g", 0, 0.5, 0.885]], "relaxed_in": "r²SCAN", "starting_structure": "a calculated one from the Alexandria database"}, "values": {"filled_shells": {"Ba 5p": {"electrons_per_atom": 6.0, "centre_eV": -13.47, "lower_mark_eV": -13.6, "upper_mark_eV": -12.8}, "Pd 4d": {"electrons_per_atom": 9.4, "centre_eV": -2.96, "lower_mark_eV": -4.3, "upper_mark_eV": -1.7}, "Au 5d": {"electrons_per_atom": 9.8, "centre_eV": -4.09, "lower_mark_eV": -4.8, "upper_mark_eV": -2.0}, "Sn 5s": {"electrons_per_atom": 1.6, "centre_eV": -7.4, "lower_mark_eV": -8.5, "upper_mark_eV": -2.2}, "Sn 5p": {"electrons_per_atom": 2.9, "centre_eV": -2.58, "lower_mark_eV": -4.9, "upper_mark_eV": -0.3}}, "states_at_the_fermi_level_per_eV_per_atom": 0.55, "mean_states_per_eV_per_atom_in_ranges_from_the_fermi_level": {"−1.5 to 0 eV": 0.55, "−0.3 to 0 eV": 0.53, "0 to 0.3 eV": 0.52, "0 to 1.5 eV": 0.44}, "shares_at_the_fermi_level_percent": {"Sn 5p": 44, "Ba 5d": 20, "Pd 4d": 20, "Sn 5s": 3, "Au 5d": 2, "the rest": 11}, "states_at_the_fermi_level_per_eV_per_atom_of_its_element": {"Ba 5d": 0.55, "Pd 4d": 0.27, "Au 5d": 0.11, "Sn 5s": 0.051, "Sn 5p": 0.81}}, "ground_state": {"method": "r²SCAN", "program": "our DFT code", "energy_above_hull_meV_per_atom": 37, "magnetic_order": "none"}, "notes_on_the_results": {"notes": ["Within 1.5 eV of the Fermi level the density of states, per eV and atom and averaged over about 0.1 eV, is highest (0.77) at −1.30 eV. Within 1.5 eV of the Fermi level it is lowest (0.33) at +1.25 eV."]}, "run_times": {"this_property": ["Our DFT code, r²SCAN single point with density of states, 2 runs (10 atoms, 256 k-points, 1,372-point k-mesh for the density of states): 42 to 44 s each on 16 vCPUs (AMD EPYC).", "Of these, the runs added for the analysis of the shells (methods run: r²SCAN) used 12 vCPU-minutes.", "Of these, the runs added for the analysis of the Fermi level (methods run: r²SCAN) used 11 vCPU-minutes.", "A calculation may also rest on runs that weren't added for it."]}}